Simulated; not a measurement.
{"formula": "PbBe2(PO4)2", "space_group": "P2_1/c", "property": "electric field gradients and quadrupole couplings", "method": {"name": "r²SCAN", "program": "dft", "known_error": "In our tests on 74 crystals, 83 quadrupole couplings of various elements lay typically 10% from the measured ones, and within 25% four times in five, though small ones can be far off."}, "notes": ["The gradients are for atoms at rest. Vzz is the tensor's principal value of largest size. A coupling is the size of eQVzz/h, for the isotope's tabulated quadrupole moment Q (Stone, IAEA, INDC(NDS)-0833, 2021). A site's number counts its element's sites in the structure's order.", "Spin–orbit coupling is left out, which can move the gradients at and beside Pb. In our tests it moved some heavy elements' by next to nothing, and Bi's in Bi₂Se₃ by over half.", "We haven't compared a gradient at Pb with measurement, so the known error doesn't cover it.", "The remaining notes are on the crystal's structure and ground state.", "The gap in r²SCAN is typically 20 to 30% too narrow, by our tests.", "With spin–orbit coupling a gap in r²SCAN is usually too narrow, so it needn't be nearer the real one than the gap without."], "caution": "Some of these results are doubtful; see the notes after them.", "structure": {"cell": {"a": 8.082, "b": 9.048, "c": 8.42, "beta": 90.11}, "sites": [["Pb", "4e", 0.2437, 0.0924, 0.3941], ["Be", "4e", 0.0717, 0.0825, 0.7736], ["Be", "4e", 0.4241, 0.6932, 0.4349], ["P", "4e", 0.0658, 0.6958, 0.4317], ["P", "4e", 0.4364, 0.0871, 0.7692], ["O", "4e", 0.0181, 0.5871, 0.2977], ["O", "4e", 0.0473, 0.6442, 0.8688], ["O", "4e", 0.0618, 0.1794, 0.9331], ["O", "4e", 0.2389, 0.6669, 0.4934], ["O", "4e", 0.2587, 0.1014, 0.701], ["O", "4e", 0.4443, 0.1842, 0.9177], ["O", "4e", 0.4457, 0.6405, 0.8623], ["O", "4e", 0.4846, 0.5729, 0.3029]], "relaxed_in": "r²SCAN", "starting_structure": "a calculated one from the Materials Project"}, "values": {"sites": {"Pb": {"Vzz_1e21_V_per_m2": 9.27, "asymmetry": 0.8}, "Be1": {"Vzz_1e21_V_per_m2": 0.104, "asymmetry": 0.38, "isotope": "9Be", "quadrupole_coupling_size_MHz": 0.133, "highest_NQR_line_MHz": 0.068}, "Be2": {"Vzz_1e21_V_per_m2": -0.089, "asymmetry": 0.45, "isotope": "9Be", "quadrupole_coupling_size_MHz": 0.114, "highest_NQR_line_MHz": 0.059}, "P1": {"Vzz_1e21_V_per_m2": -1.28, "asymmetry": 0.26}, "P2": {"Vzz_1e21_V_per_m2": 1.07, "asymmetry": 0.41}, "O1": {"Vzz_1e21_V_per_m2": 9.39, "asymmetry": 0.43, "Vzz_axis": "towards a neighbouring P", "isotope": "17O", "quadrupole_coupling_size_MHz": 5.81, "highest_NQR_line_MHz": 1.69}, "O2": {"Vzz_1e21_V_per_m2": 9.29, "asymmetry": 0.34, "Vzz_axis": "towards a neighbouring P", "isotope": "17O", "quadrupole_coupling_size_MHz": 5.75, "highest_NQR_line_MHz": 1.69}, "O3": {"Vzz_1e21_V_per_m2": 9.44, "asymmetry": 0.51, "Vzz_axis": "towards a neighbouring P", "isotope": "17O", "quadrupole_coupling_size_MHz": 5.85, "highest_NQR_line_MHz": 1.68}, "O4": {"Vzz_1e21_V_per_m2": 9.62, "asymmetry": 0.15, "Vzz_axis": "towards a neighbouring P", "isotope": "17O", "quadrupole_coupling_size_MHz": 5.95, "highest_NQR_line_MHz": 1.78}, "O5": {"Vzz_1e21_V_per_m2": 8.59, "asymmetry": 0.33, "Vzz_axis": "towards a neighbouring P", "isotope": "17O", "quadrupole_coupling_size_MHz": 5.32, "highest_NQR_line_MHz": 1.56}, "O6": {"Vzz_1e21_V_per_m2": 9.07, "asymmetry": 0.5, "Vzz_axis": "towards a neighbouring P", "isotope": "17O", "quadrupole_coupling_size_MHz": 5.61, "highest_NQR_line_MHz": 1.61}, "O7": {"Vzz_1e21_V_per_m2": 8.69, "asymmetry": 0.39, "Vzz_axis": "towards a neighbouring P", "isotope": "17O", "quadrupole_coupling_size_MHz": 5.38, "highest_NQR_line_MHz": 1.57}, "O8": {"Vzz_1e21_V_per_m2": 9.0, "asymmetry": 0.41, "Vzz_axis": "towards a neighbouring P", "isotope": "17O", "quadrupole_coupling_size_MHz": 5.57, "highest_NQR_line_MHz": 1.62}}}, "ground_state": {"method": "r²SCAN", "program": "dft", "energy_above_hull_meV_per_atom": 0, "magnetic_order": "none"}, "notes_on_the_results": {"notes": ["By Löwdin's projections, O1's p orbital along the axis of Vzz holds 1.53 electrons, and the two across it 1.78 each on average; O3's p orbital along the axis of Vzz holds 1.53 electrons, and the two across it 1.78 each on average; O4's p orbital along the axis of Vzz holds 1.53 electrons, and the two across it 1.79 each on average. These counts move charge from anions to cations, so they compare only between sites with like neighbours, and to about 0.03 electron. In our tests such counts followed large changes of a gradient, but not always those of about 10%.", "Where the asymmetry is near 1, Vzz's sign and axis say little.", "The remaining notes are on the crystal's structure and ground state.", "The ground state's band edges weren't searched for again with spin–orbit coupling, so its gap with that may be too wide."]}, "run_times": {"this_property": ["r²SCAN single point with electric field gradients (52 atoms, 72 k-points): 23 s on 16 vCPUs (AMD EPYC).", "r²SCAN single point (52 atoms, 72 k-points): 35 s on 16 vCPUs (AMD EPYC).", "Together these used 15 vCPU-minutes."]}}